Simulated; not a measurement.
{"formula": "ScZr2B6", "space_group": "P6/mmm", "property": "optical response and colour of a metal", "method": {"name": "r²SCAN", "program": "dft", "known_error": "In our tests on 21 metals, its reflectance near 633 nm missed the measured one by 4 percentage points in the median, but by 19 to 28 in copper, TiN and AuAl₂, and in an earlier test by 38 in VN."}, "notes": ["The spectrum is that of independent particles, without local fields or spin–orbit coupling. The free electrons' damping isn't calculated, but taken as 0.1 eV. The transitions between bands are smeared by 0.1 eV, and their lifetimes, which would smooth peaks and dips, are left out.", "A reflectance is a flat surface's at normal incidence, and the colour is that of its mirror reflection in daylight. They and ε are means over polarisations. The film is free-standing and has that mean ε, and the sunlight is AM1.5G. The sphere is far smaller than the wavelength, and a value for a range is a mean over photon energy.", "The lowest plasmon is taken as the first energy at which ε₁ rises through zero with an ε₂ under 2, or under 5 if that zero is sharp. The strongest peak of energy loss can lie far higher. Over 8 eV ε₁ often grazes zero, so the plasmon can be many eV wide, and another zero could have counted. Its energy hasn't been tested against measurement."], "structure": {"cell": {"a": 5.471, "c": 3.54}, "sites": [["Sc", "1a", 0, 0, 0], ["Zr", "2c", "1/3", "2/3", 0], ["B", "6k", 0.3322, 0, 0.5]], "relaxed_in": "r²SCAN", "starting_structure": "a calculated one from the Alexandria database"}, "values": {"unscreened_plasma_energy_of_free_electrons_eV": 5.16, "least_unscreened_plasma_energy_over_polarisations_eV": 4.88, "polarisation_of_plasmon_and_onset": "none, as they are those of the mean ε", "lowest_plasmon_eV": 20.49, "interband_onset_eV": null, "reflectance_percent": {"450 nm": 46, "550 nm": 47, "633 nm": 44, "650 nm": 44}, "permittivity_at_633_nm": {"ε1": 9.2, "ε2": 16}, "interband_ε2": {"0.5 eV": 6.3, "0.75 eV": 8.4, "1 eV": 7.0, "1.25 eV": 8.9, "1.5 eV": 12, "2 eV": 15, "3 eV": 15, "5 eV": 8.2}, "colour_CIELAB": {"L*": 74, "a*": -3, "b*": 0, "C*": 3}, "sunlight_absorbed_by_an_opaque_piece_percent": 50, "daylight_through_a_10_nm_film_percent": 25, "width_of_hyperbolic_range_eV": 0.0, "absorption_of_a_small_sphere_in_water_um2_per_um3": {"400 to 700 nm": 12, "700 to 1350 nm": 8.2}, "mean_interband_ε2_from_800_to_2500_nm": 8.3}, "ground_state": {"method": "r²SCAN", "program": "dft", "energy_above_hull_meV_per_atom": 0, "magnetic_order": "none"}, "notes_on_the_results": {"notes": ["The free electrons' plasma energy is 5.16 eV (5.3 across c and 4.9 along c). The mean ε₁ first rises through zero at 1.14 eV, but with an ε₂ of 9.6 that is too damped to count as a plasmon. The lowest zero that is sharp, or has little loss, is the plasmon at 20.49 eV.", "Up to 8 eV, the mean ε₂ of the transitions between bands has a local peak of 19 at 2.4 eV. It is already over 1 at 0.3 eV, the lowest energy that is looked at, so no onset is given. A clear window, in which it stays under 1 just above the plasmon, is looked for only where the plasmon lies under 5 eV.", "At 633 nm, depending on the polarisation, it reflects 45% across c and 42% along c, a contrast of 3 points.", "Between 0.5 and 5 eV, a small sphere of it in water absorbs with its most prominent peak at 1.10 eV, where its cross-section for each volume is 12 μm² per μm³ and ε is −3.3 + 9.3i for the polarisation that absorbs most. By 5 eV that cross-section has risen further, to 44. The sphere's plasmon needs ε₁ near −3.5 and a small ε₂.", "From 4.30 eV to 4.64 eV, ε₁ is negative for one polarisation and positive for another, and that is the widest of several such stretches. But to count as hyperbolic it has to be larger in size than ε₂ in both, and no such range is 0.05 eV wide. Within that stretch it comes nearest at 4.47 eV, where ε is 0.91 + 8.1i across c and −1.1 + 10i along c."]}, "run_times": {"this_property": ["r²SCAN single point with independent-particle optics (9 atoms, 768 k-points, 47 empty bands, k·p interpolation between the k-points): 13 min on 4 vCPUs (AMD EPYC)."]}}